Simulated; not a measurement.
{"formula": "KLiCe2Se4", "space_group": "Cmcm", "property": "orbital make-up of the electronic states", "method": {"name": "r²SCAN+rVV10, with Löwdin's projections of the states", "program": "our DFT code", "known_error": "In our tests on 61 crystals, our DFT code and VASP agreed within 0.05 eV on a centre and 1 point on a share nine times in ten, but another choice of orbitals often changes a share by 10 to 60% of itself, and typically moves a centre by 0.1 eV, or by 0.3 for an early metal's d and 0.7 for a metal's p."}, "notes": ["Our DFT code projects the states on free atoms' orbitals, made orthogonal by Löwdin's method, and our own script averages over energy, so counts and shares are approximate.", "A shell's centre is the mean energy of the middle 80% of its filled states, over all its element's atoms, and its marks are the means around their 10% and 90% points. Its count includes its share of the bonds, so a formally empty shell has one too.", "Energies are from the valence-band top, and states are counted down to −12 eV, or −17 for K 3p, Ce 5d and Se 4p. A shell may have gaps between its marks, so its centre is a mean and needn't be a level. Weight in a distant band can pull a mark far out, and the centre too.", "The shares of the highest filled and the lowest empty state are means over any states that are degenerate with them. Those within 0.3 eV can differ, since a flatter band nearby can outweigh that state.", "The rest of the states lies in shells that aren't named, such as most elements' outer s, or in no orbital, as between the atoms. Most metals' empty p shells aren't projected on, so their neighbours' counts and shares take in part of that weight.", "The d shell of Ce is wide enough to take in part of the neighbours' states, so its weight in the filled states can be too high.", "These states are calculated without spin–orbit coupling, which would split Ce 4f and Se 4p.", "The remaining notes are on the crystal's structure and ground state.", "r²SCAN leaves the 4f electron of trivalent Ce at the Fermi level, which can make an insulator a metal. A partly filled 4f shell has several states in r²SCAN, and a calculation can end in one that is up to 0.1 eV per atom above the lowest.", "Beside the open 4f shell of trivalent Ce, Eu or Yb, the gap in r²SCAN+rVV10 usually opens at the 4f levels, and was 4 to 8 times too narrow in our tests on five oxides.", "r²SCAN+rVV10 can choose the wrong magnetic order, or give one to a crystal that really has none."], "structure": {"cell": {"a": 4.328, "b": 14.267, "c": 14.815}, "sites": [["K", "4c", 0, 0.1088, 0.25], ["Li", "4c", 0, 0.8387, 0.25], ["Ce", "8f", 0, 0.3661, 0.0615], ["Se", "4a", 0, 0, 0], ["Se", "4c", 0, 0.4316, 0.25], ["Se", "8f", 0, 0.2648, 0.6128]], "relaxed_in": "r²SCAN+rVV10", "starting_structure": "a calculated one from the Alexandria database"}, "values": {"filled_shells": {"K 3p": {"electrons_per_atom": 6.0, "centre_eV": -14.22, "lower_mark_eV": -14.3, "upper_mark_eV": -14.2}, "Ce 5d": {"electrons_per_atom": 1.8, "centre_eV": null, "lower_mark_eV": null, "upper_mark_eV": -2.2}, "Ce 4f": {"electrons_per_atom": 1.2, "centre_eV": -0.25, "lower_mark_eV": -2.1, "upper_mark_eV": 0.0}, "Se 4p": {"electrons_per_atom": 4.8, "centre_eV": -2.68, "lower_mark_eV": -3.7, "upper_mark_eV": -1.8}}, "shares_within_0.3_eV_of_the_valence_band_top_percent": {"Ce 4f": 99}, "shares_within_0.3_eV_of_the_conduction_band_bottom_percent": {"Ce 5d": 56, "Ce 4f": 35, "Se 4p": 4, "the rest": 5}, "shares_of_the_highest_filled_state_percent": {"Ce 4f": 100}, "shares_of_the_lowest_empty_state_percent": {"Ce 5d": 75, "Ce 4f": 13, "Se 4p": 4, "the rest": 8}}, "ground_state": {"method": "r²SCAN+rVV10", "program": "our DFT code", "energy_above_hull_meV_per_atom": 8, "magnetic_order": "antiferromagnetic"}, "notes_on_the_results": {"notes": ["Part of Ce 5d lies far down, among the s bands, which pull its lower mark down to −11.3 eV, and can pull its centre too, which comes out at −3.75 eV, so neither is given as a value.", "The highest energy at which K 3p holds most of the states is −14.13 eV, and the next band begins 0.85 eV above that."]}, "run_times": {"this_property": ["Our DFT code, r²SCAN+rVV10 single point with density of states (16 atoms, 147 k-points, 784-point k-mesh for the density of states, spin-polarised): 11 min on 16 vCPUs (Intel Xeon)."]}}